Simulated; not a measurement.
{"material": "amorphous SiO₂/largely crystalline HfO₂ with an oxide layer of 50% Be and 50% Nb, at 10.9×10¹⁴ cations/cm²", "family": "thinner and thicker dipole layers between amorphous silica and largely crystalline hafnia", "design": {"dopant": "Nb", "codopant": "Be", "share": 50, "cations": 12}, "added_cations_1e14_per_cm2": {"Be": 5.44, "Nb": 5.44}, "method": "Learned potentials made this structure. NEP89 quenched the two films, and PET-MAD relaxed them, and then, with every mass set to 25 u, melted the middle of the stack at 5000 K, held it at 3200 K for 4.5 ps, cooled it to 1400 K in 9 ps and then to 100 K, and relaxed it. r²SCAN at 500 eV (PAW, Γ point, dipole correction) then relaxed it for up to 12 steps, towards 0.12 eV/Å. Atoms tagged 0 stayed where the potentials put them, and those tagged 2 moved as one body. The undoped stacks' and crystalline oxides' values were calculated beforehand in the DFT code, with the same PAW files. A threshold shift is the vacuum step of a blank, which is the same stack with a layer of HfO₂, less this stack's. The blank's layer has as many cations as this one. What HSE06 adds to the blank is taken from a blank with eight. No cell was tested for whether bonds still join the silica to the hafnia.", "check_against_measurements": "At this dose the method failed its check. With La, Al and Y, mean shifts from the blank were 0.37 V off, where predicting no shift gives 0.29, though the three came out in the measured order. From the stack with no layer, which wasn't the check's zero, they were 0.20 V off. The measured values were interpolated or scaled from other doses, and the other elements and quantities are unchecked at this one. No measured shift was compared for Be. No measured shift was compared for Nb.", "limits": "There is no silicon channel, gate metal or fixed charge, and the layer was put at the interface by hand. The potentials have no explicit long-range electrostatics. PET-MAD's energies favour large dipoles more than r²SCAN's do, so it probably exaggerates differences between layers. The slab's free faces can set its gap. The melt's height is fixed by an assumed volume for each oxide, which the added thickness mostly repeats.", "note": "This is one small glass. Its step scatters from glass to glass by 0.6 to 1.2 V, depending on the layer, so only the mean of many is a prediction. A state's shares are as the DFT code divides it among the atoms, and another division would give other shares.", "zero_of_the_shifts": "The blank only adds HfO₂ to HfO₂, which should shift nothing, yet its vacuum step lies 0.41 ± 0.05 V from that of the stack with no layer, for an unknown cause. So the zero of these shifts is unsure by about that much, and those from the blank were mostly more negative than the measured ones. This layer's mean shift is negative from the blank and positive from the stack with no layer, so the calculation doesn't show which way it moves a threshold.", "threshold_shift_of_all_cells_V": {"mean": -0.128, "standard_error": 0.07, "cells": 126, "mean_from_the_stack_with_no_layer": 0.292}, "r2SCAN": {"vacuum_step_hafnia_less_silica_eV": -1.208, "slab_gap_eV": 3.477, "highest_filled_state_shares": {"Si": 0.0, "O": 0.95, "Hf": 0.04, "Nb": 0.0, "Be": 0.0}, "lowest_empty_state_shares": {"Si": 0.01, "O": 0.33, "Hf": 0.01, "Nb": 0.64, "Be": 0.01}, "threshold_shift_V": -0.479, "largest_force_left_eV_per_angstrom": 0.11, "dopants": {"Be": {"effective_coordination_number": 3.42, "oxygen_bond_angstrom": 1.585, "share_of_its_oxygens_on_Si": 0.16, "share_of_its_oxygens_on_Hf": 0.37}, "Nb": {"effective_coordination_number": 4.35, "oxygen_bond_angstrom": 1.893, "share_of_its_oxygens_on_Si": 0.2, "share_of_its_oxygens_on_Hf": 0.44}}, "Si_O_Si_bridges": 44, "oxygens_on_one_Si": 8, "O_O_bonds": 0}, "structure_from_the_learned_potentials": {"cell_angstrom": [10.5, 10.5, 30.0], "elements": "Si O Si O O O O O O Si O O O O Si Si O Si O Si O O O O Si O Si Si O O Si O O Si Si Si O O O Si O Si O O O Si Si Si Si O O O O O O O O O O O Si Si O O Si O O Si O O O O Hf O O O O O O O O O O O Hf Hf Hf O Hf O O O O O Hf Hf O O Hf O Hf O O O Hf O O O O Hf Hf O O Hf O O O O Hf Hf O O Hf Hf O O Hf O O Hf O O O Hf Hf O O O Hf O Hf O Hf O O O Nb O O Be O Be O Be O Nb O O O Be O Be O Be Nb O Nb O Nb O O O O O O O Nb", "tags": "111010101100101011100001100001100000100110101101111001101110001000011100111121222112111212221112212122221211222122212111211211122111122112212222111111111111111111111111111111111", "positions_angstrom": [[2.975, 9.652, 11.879], [10.472, 1.182, 10.553], [1.785, 6.114, 13.54], [9.895, 1.526, 6.361], [7.74, 0.158, 14.649], [2.95, 8.216, 5.639], [3.725, 9.066, 13.236], [3.954, 6.67, 9.064], [6.797, 2.446, 12.714], [10.204, 1.65, 12.082], [7.539, 0.433, 5.593], [5.524, 9.154, 5.564], [1.679, 6.776, 12.018], [8.316, 4.594, 8.005], [6.861, 8.934, 11.036], [4.426, 3.384, 8.887], [3.368, 3.135, 12.649], [7.223, 4.513, 9.17], [2.123, 2.53, 10.452], [0.412, 2.685, 6.904], [1.203, 8.597, 7.55], [1.874, 0.763, 8.529], [1.94, 2.366, 6.488], [7.361, 5.942, 9.928], [8.141, 6.223, 11.322], [10.326, 4.081, 6.339], [7.068, 9.426, 6.034], [8.041, 10.284, 8.634], [0.317, 2.795, 8.533], [5.734, 8.35, 10.062], [1.962, 3.178, 13.475], [9.375, 7.399, 7.585], [2.1, 6.208, 7.134], [9.219, 7.242, 5.967], [4.06, 9.236, 6.294], [2.875, 1.327, 7.339], [1.036, 1.996, 12.932], [3.12, 4.274, 8.559], [8.546, 5.795, 5.642], [7.774, 3.463, 11.894], [6.299, 9.853, 12.244], [1.636, 7.568, 6.361], [7.729, 7.743, 11.716], [5.764, 4.244, 8.534], [7.525, 3.377, 10.295], [3.46, 2.232, 11.307], [8.265, 1.59, 6.47], [4.289, 8.243, 9.343], [0.647, 6.744, 10.735], [4.646, 2.865, 10.413], [7.738, 10.002, 10.175], [0.289, 7.352, 5.434], [3.415, 0.221, 6.295], [9.75, 6.079, 11.238], [3.273, 8.878, 10.452], [9.588, 9.929, 8.298], [7.651, 5.032, 12.344], [3.625, 0.665, 11.653], [9.558, 0.374, 12.824], [7.849, 1.303, 8.049], [10.303, 8.498, 8.348], [2.657, 5.803, 8.608], [1.42, 5.855, 9.636], [7.112, 9.356, 7.666], [8.732, 4.411, 6.461], [4.313, 8.902, 7.845], [8.168, 8.371, 5.433], [1.056, 1.771, 9.518], [1.412, 9.678, 12.174], [0.137, 8.074, 9.903], [4.19, 2.051, 7.984], [7.878, 3.098, 5.968], [4.047, 10.049, 19.065], [9.325, 3.739, 18.809], [0.511, 3.364, 20.71], [9.517, 1.111, 18.656], [0.56, 4.354, 24.566], [4.088, 3.336, 20.692], [4.062, 4.355, 24.566], [0.561, 9.604, 24.567], [9.313, 1.945, 22.557], [5.793, 3.633, 18.901], [0.926, 10.134, 17.034], [7.561, 9.603, 24.566], [9.23, 7.592, 20.468], [4.014, 4.799, 19.233], [5.727, 7.509, 20.461], [4.063, 9.603, 24.566], [2.285, 7.528, 20.444], [5.812, 9.92, 22.747], [5.81, 1.947, 22.557], [9.313, 9.92, 22.746], [7.038, 5.411, 17.036], [5.954, 0.46, 19.256], [2.321, 2.231, 20.454], [2.311, 8.453, 24.137], [4.058, 7.163, 24.504], [2.235, 6.158, 18.982], [9.312, 3.204, 24.139], [3.897, 10.455, 16.952], [4.062, 5.788, 23.036], [7.564, 4.354, 24.567], [7.564, 7.162, 24.507], [4.063, 1.913, 24.513], [0.583, 4.856, 19.304], [2.311, 4.672, 22.748], [4.089, 8.646, 20.688], [3.962, 0.827, 20.816], [9.313, 4.668, 22.744], [5.812, 3.203, 24.14], [9.313, 8.452, 24.138], [7.37, 8.709, 20.427], [0.562, 7.162, 24.511], [4.063, 0.541, 23.041], [2.306, 7.199, 22.553], [4.059, 6.048, 20.87], [0.563, 1.913, 24.512], [7.718, 0.801, 20.922], [7.525, 4.829, 19.161], [2.25, 1.341, 16.683], [2.314, 1.951, 22.558], [10.362, 7.486, 16.866], [9.318, 2.219, 20.429], [2.312, 3.205, 24.141], [0.532, 8.596, 20.737], [9.449, 8.849, 18.843], [0.555, 10.015, 19.152], [5.813, 4.671, 22.748], [5.813, 7.196, 22.555], [5.818, 2.183, 20.405], [7.546, 6.09, 20.861], [2.334, 1.016, 18.78], [0.556, 0.815, 20.818], [7.563, 0.538, 23.039], [0.561, 5.79, 23.037], [8.038, 3.108, 16.457], [10.228, 9.368, 14.468], [7.562, 1.912, 24.509], [0.563, 0.54, 23.04], [9.198, 6.308, 18.863], [7.564, 5.787, 23.037], [9.315, 7.196, 22.555], [5.812, 8.453, 24.136], [2.313, 9.924, 22.749], [5.039, 0.614, 14.558], [2.742, 8.104, 15.894], [6.103, 7.193, 17.162], [4.054, 5.637, 16.847], [7.704, 7.965, 17.106], [9.127, 7.661, 17.805], [5.105, 7.761, 15.622], [7.122, 10.204, 20.014], [3.798, 2.824, 17.056], [9.32, 0.2, 14.495], [5.284, 8.431, 18.442], [0.815, 8.512, 15.786], [2.284, 3.74, 19.049], [5.714, 3.883, 15.251], [9.276, 2.953, 12.172], [6.964, 4.14, 16.183], [2.464, 2.92, 14.999], [0.201, 9.76, 13.027], [2.292, 8.945, 18.976], [3.689, 6.827, 15.649], [3.989, 4.072, 15.752], [0.894, 7.059, 14.453], [6.519, 0.723, 13.503], [3.205, 5.839, 14.418], [3.846, 9.612, 15.12], [9.852, 1.251, 15.521], [2.327, 0.112, 14.959], [1.216, 4.594, 13.351], [7.582, 3.316, 20.606], [0.795, 2.829, 17.104], [5.795, 6.138, 18.967], [0.464, 6.067, 20.892], [9.548, 2.205, 17.027]]}, "structure_after_r2SCAN": {"cell_angstrom": [10.5, 10.5, 30.0], "elements": "Si O Si O O O O O O Si O O O O Si Si O Si O Si O O O O Si O Si Si O O Si O O Si Si Si O O O Si O Si O O O Si Si Si Si O O O O O O O O O O O Si Si O O Si O O Si O O O O Hf O O O O O O O O O O O Hf Hf Hf O Hf O O O O O Hf Hf O O Hf O Hf O O O Hf O O O O Hf Hf O O Hf O O O O Hf Hf O O Hf Hf O O Hf O O Hf O O O Hf Hf O O O Hf O Hf O Hf O O O Nb O O Be O Be O Be O Nb O O O Be O Be O Be Nb O Nb O Nb O O O O O O O Nb", "tags": "111010101100101011100001100001100000100110101101111001101110001000011100111121222112111212221112212122221211222122212111211211122111122112212222111111111111111111111111111111111", "positions_angstrom": [[2.86, 9.692, 11.84], [10.384, 1.216, 10.508], [1.546, 6.174, 13.534], [9.895, 1.526, 6.361], [7.537, 0.121, 14.544], [2.95, 8.216, 5.639], [3.538, 9.106, 13.223], [3.954, 6.67, 9.064], [6.686, 2.486, 12.701], [10.082, 1.702, 12.023], [7.539, 0.433, 5.593], [5.524, 9.154, 5.564], [1.555, 6.865, 12.032], [8.316, 4.594, 8.005], [6.809, 8.956, 11.022], [4.426, 3.384, 8.887], [3.24, 3.19, 12.629], [7.215, 4.53, 9.162], [2.065, 2.544, 10.439], [0.412, 2.685, 6.904], [1.203, 8.597, 7.55], [1.874, 0.763, 8.529], [1.94, 2.366, 6.488], [7.326, 5.967, 9.901], [8.081, 6.247, 11.307], [10.326, 4.081, 6.339], [7.068, 9.426, 6.034], [8.041, 10.284, 8.634], [0.317, 2.795, 8.533], [5.703, 8.346, 10.046], [1.802, 3.242, 13.399], [9.375, 7.399, 7.585], [2.1, 6.208, 7.134], [9.219, 7.242, 5.967], [4.06, 9.236, 6.294], [2.875, 1.327, 7.339], [0.913, 2.029, 12.873], [3.12, 4.274, 8.559], [8.546, 5.795, 5.642], [7.674, 3.502, 11.894], [6.162, 9.882, 12.18], [1.636, 7.568, 6.361], [7.683, 7.77, 11.707], [5.764, 4.244, 8.534], [7.478, 3.398, 10.29], [3.39, 2.267, 11.305], [8.265, 1.59, 6.47], [4.258, 8.25, 9.342], [0.587, 6.747, 10.717], [4.598, 2.88, 10.425], [7.716, 10.003, 10.17], [0.289, 7.352, 5.434], [3.415, 0.221, 6.295], [9.687, 6.072, 11.196], [3.228, 8.898, 10.436], [9.588, 9.929, 8.298], [7.556, 5.073, 12.329], [3.551, 0.699, 11.65], [9.406, 0.433, 12.738], [7.849, 1.303, 8.049], [10.303, 8.498, 8.348], [2.657, 5.803, 8.608], [1.424, 5.873, 9.652], [7.112, 9.356, 7.666], [8.732, 4.411, 6.461], [4.313, 8.902, 7.845], [8.168, 8.371, 5.433], [1.024, 1.758, 9.51], [1.284, 9.747, 12.081], [0.101, 8.079, 9.895], [4.19, 2.051, 7.984], [7.878, 3.098, 5.968], [3.673, 10.256, 19.01], [8.964, 3.922, 18.714], [0.123, 3.603, 20.648], [9.155, 1.298, 18.567], [0.163, 4.618, 24.491], [3.7, 3.564, 20.613], [3.665, 4.618, 24.491], [0.164, 9.867, 24.492], [8.916, 2.209, 22.482], [5.421, 3.836, 18.837], [0.591, 10.242, 16.946], [7.164, 9.866, 24.491], [8.844, 7.824, 20.395], [3.629, 5.012, 19.169], [5.349, 7.738, 20.394], [3.666, 9.866, 24.491], [1.907, 7.745, 20.372], [5.415, 10.184, 22.672], [5.413, 2.211, 22.482], [8.916, 10.183, 22.671], [6.694, 5.567, 17.011], [5.569, 0.672, 19.191], [1.932, 2.449, 20.365], [1.914, 8.716, 24.062], [3.661, 7.426, 24.429], [1.85, 6.369, 18.914], [8.916, 3.467, 24.064], [3.567, 10.607, 16.889], [3.665, 6.051, 22.961], [7.167, 4.617, 24.492], [7.167, 7.425, 24.432], [3.666, 2.177, 24.438], [0.196, 5.071, 19.245], [1.914, 4.936, 22.673], [3.717, 8.882, 20.628], [3.572, 1.067, 20.74], [8.916, 4.931, 22.669], [5.415, 3.466, 24.065], [8.916, 8.716, 24.063], [6.989, 8.951, 20.352], [0.165, 7.425, 24.436], [3.666, 0.804, 22.966], [1.909, 7.462, 22.478], [3.669, 6.289, 20.792], [0.166, 2.176, 24.437], [7.332, 1.041, 20.839], [7.165, 5.039, 19.11], [1.911, 1.452, 16.582], [1.917, 2.214, 22.483], [10.0, 7.606, 16.815], [8.946, 2.437, 20.338], [1.915, 3.468, 24.066], [0.147, 8.837, 20.667], [9.083, 9.045, 18.746], [0.186, 10.21, 19.079], [5.416, 4.934, 22.673], [5.416, 7.46, 22.48], [5.436, 2.41, 20.327], [7.164, 6.334, 20.797], [1.956, 1.2, 18.693], [0.171, 1.053, 20.735], [7.166, 0.801, 22.964], [0.164, 6.053, 22.962], [7.761, 3.294, 16.316], [10.044, 9.438, 14.364], [7.165, 2.175, 24.434], [0.166, 0.804, 22.965], [8.805, 6.515, 18.804], [7.167, 6.051, 22.962], [8.918, 7.459, 22.48], [5.415, 8.716, 24.062], [1.916, 10.188, 22.674], [4.833, 0.662, 14.524], [2.427, 8.205, 15.87], [5.747, 7.352, 17.128], [3.747, 5.789, 16.84], [7.336, 8.139, 17.056], [8.76, 7.838, 17.739], [4.77, 7.893, 15.567], [6.749, 10.438, 19.931], [3.467, 2.952, 17.037], [9.112, 0.26, 14.389], [4.911, 8.616, 18.376], [0.518, 8.585, 15.75], [1.893, 3.948, 18.963], [5.41, 4.034, 15.229], [9.18, 3.013, 12.164], [6.666, 4.317, 16.126], [2.222, 3.007, 14.946], [0.067, 9.838, 12.94], [1.925, 9.144, 18.913], [3.377, 6.942, 15.628], [3.695, 4.2, 15.752], [0.595, 7.063, 14.445], [6.307, 0.756, 13.45], [2.943, 5.928, 14.425], [3.586, 9.715, 15.088], [9.544, 1.338, 15.432], [2.058, 0.197, 14.863], [1.039, 4.646, 13.249], [7.214, 3.549, 20.54], [0.466, 2.948, 16.993], [5.433, 6.336, 18.921], [0.075, 6.311, 20.813], [9.222, 2.345, 16.914]]}, "run_times": ["melt and quench of 2 cells with the learned potential PET-MAD, 64 runs (177 atoms): 2,100 to 5,420 s each on 4 vCPUs (AMD EPYC, Intel Xeon).", "r²SCAN relaxation, 127 runs (177 atoms): 115 to 738 s each on 16 vCPUs (AMD EPYC, Intel Xeon).", "HSE06 single point, 4 runs (177 atoms): 435 to 541 s each on 16 vCPUs (AMD EPYC)."]}